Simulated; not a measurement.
{"formula": "Ca2Au4Ga3Bi", "space_group": "P-4m2", "property": "relaxed structure and formation energy", "method": {"name": "r²SCAN", "program": "dft", "known_error": "On alloys and other crystals with few anions or none in our tests, it missed measured formation enthalpies by 0.05 eV per atom and volumes by 1.5% on average. Its competing phases and elements may have used any of our builds. Put on one zero, their energies agreed within 0.13 meV per atom in nine of ten, but about one magnetic run in fifty ended in another state."}, "notes": ["A learned potential took the relaxation's first steps, and DFT finished it. No distortion of lower symmetry was looked for, except any that an order of spins or orbitals brings, so the crystal may be unstable against one.", "The values with spin–orbit coupling rest on a further run, with no atom moved. All the others leave it out.", "The hull is built from a list of measured and predicted phases of these elements, in the same method. Most of those were relaxed by a learned potential and then loosely by DFT, which in a few left the potential's cell as it was.", "In our tests the cohesive energies of 22 transition metals missed by 0.4 eV per atom on average, and a compound carries its elements' errors in proportion.", "Without spin–orbit coupling, which lowers free atoms of Tl, Pb, Bi and Po, the cohesive energy is too high.", "The states at the Fermi level are averaged over about 0.1 eV.", "A label such as Au1 counts that element's sites, in the structure's order.", "Our list of phases has no other structure of this formula, so none was compared."], "values": {"formation_energy_eV_per_atom": -0.52, "energy_above_hull_meV_per_atom": 73, "cohesive_energy_eV_per_atom": 3.39, "band_gap_eV": 0.0, "states_at_fermi_level_per_eV_per_atom": 0.43, "unenhanced_sommerfeld_coefficient_mJ_per_K2_per_mol_of_atoms": 1.01, "density_g_per_cm3": 9.69, "volume_Å3_per_atom": 22.05, "magnetic_order": "none", "formation_energy_with_spin_orbit_eV_per_atom": -0.522, "band_gap_with_spin_orbit_eV": 0.0, "states_at_fermi_level_with_spin_orbit_per_eV_per_atom": 0.43, "dimensions_of_bonding": 3, "is_polar": false, "nearest_neighbours_Å": {"Au–Ga": 2.46, "Au–Bi": 2.86, "Ca–Ga": 3.37}, "neighbours": {"Ca": "6 Ga (4 at 3.37 and 2 at 3.77 Å), 8 Au (4 at 3.37 and 4 at 3.39 Å) and 2 Bi at 3.77 Å", "Au1 and Au2": "4 Ga at 2.58 Å, 4 Au at 3.14 Å and 4 Ca at 3.39 Å [distorted cuboctahedron]", "Au3": "3 Ga (1 at 2.46 and 2 at 2.86 Å), 2 Bi at 2.86 Å and 4 Ca at 3.37 Å", "Ga1": "4 Au at 2.86 Å, 4 Bi at 3.14 Å and 4 Ca at 3.77 Å [distorted cuboctahedron]", "Ga2": "5 Au (1 at 2.46 and 4 at 2.58 Å) and 4 Ca at 3.37 Å", "Bi": "4 Au at 2.86 Å, 4 Ga at 3.14 Å and 4 Ca at 3.77 Å [distorted cuboctahedron]"}, "lowest_mixture_of_other_formulas": [{"formula": "CaAu2Ga2", "space_group": "P4/nmm", "share_of_atoms": 0.333, "formation_energy_eV_per_atom": -0.605, "structure_is_by_analogy": true}, {"formula": "CaAuBi", "space_group": "F-43m", "share_of_atoms": 0.3, "formation_energy_eV_per_atom": -0.813, "structure_is_from": "the Materials Project"}, {"formula": "AuGa2", "space_group": "Fm-3m", "share_of_atoms": 0.2, "formation_energy_eV_per_atom": -0.225, "structure_is_from": "the Materials Project"}, {"formula": "CaAu3Ga", "space_group": "Pa-3", "share_of_atoms": 0.167, "formation_energy_eV_per_atom": -0.614, "structure_is_from": "the Materials Project"}], "energy_above_that_mixture_meV_per_atom": 73}, "structure": {"cell": {"a": 4.434, "c": 11.214}, "sites": [["Ca", "2g", 0, 0.5, 0.2283], ["Au", "1a", 0, 0, 0], ["Au", "1b", 0.5, 0.5, 0], ["Au", "2g", 0, 0.5, 0.6617], ["Ga", "1c", 0.5, 0.5, 0.5], ["Ga", "2g", 0, 0.5, 0.8815], ["Bi", "1d", 0, 0, 0.5]], "relaxed_in": "r²SCAN", "before_relaxation": {"source": "a calculated one from the Alexandria database", "space_group": "P-4m2", "cell": {"a": 4.436, "c": 11.543}, "sites": [["Ca", "2g", 0, 0.5, 0.2291], ["Au", "1a", 0, 0, 0], ["Au", "1b", 0.5, 0.5, 0], ["Au", "2g", 0, 0.5, 0.6634], ["Ga", "1c", 0.5, 0.5, 0.5], ["Ga", "2g", 0, 0.5, 0.8791], ["Bi", "1d", 0, 0, 0.5]]}}, "notes_on_the_results": {"notes": ["The formation energy is relative to fcc Ca, fcc Au, α-Ga and rhombohedral Bi.", "No lower state came from starting with parallel spins."]}, "run_times": {"relaxation_and_ground_state": ["The learned potential PET-MAD, first guess at the structure, which DFT may not use (10 atoms): 11 s on 4 vCPUs (AMD EPYC).", "r²SCAN single point, 5 runs (10 atoms): from 17 s (144 k-points, light settings) to 54 s (50 k-points, spin-polarised) on 4 vCPUs (Intel Xeon), summing to 2.5 min.", "r²SCAN relaxation (10 atoms, 196 k-points, 5 steps): 16 s on 16 vCPUs (Intel Xeon).", "r²SCAN single point with band energies (10 atoms, 196 k-points, bands at 121 k-points): 20 s on 16 vCPUs (Intel Xeon).", "r²SCAN single point with density of states (10 atoms, 147 k-points, 1,176-point k-mesh for the density of states): 24 s on 16 vCPUs (Intel Xeon).", "r²SCAN+SOC single point with density of states (10 atoms, 147 k-points, 1,176-point k-mesh for the density of states): 1.8 min on 16 vCPUs (Intel Xeon).", "Together these used 55 vCPU-minutes."]}}